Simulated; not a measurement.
{"series": "Ions by the loss of Me from MMe(CO)2, in the gas", "what_changes": "the central atom, M", "about": "These values are gathered from the members' own records, and the series may have further members that aren't given here. A pair of members is compared in the methods that have both. The methods disagree on it if two put it in opposite orders, each by more than any stated margin, and it's otherwise too close to tell if one is within that margin. Signs are counted likewise. A percentage is null where the mean size is within the margin. Agreement between methods doesn't show that they're right.", "quantities": [{"quantity": "the threshold at 0 K of dissociative attachment, with the electron on what is lost, in eV", "methods_and_checks": ["A threshold is the least energy that an electron has to bring for the parts at rest, with no barrier or resonance calculated, and a negative one means that the step gives out energy. Single points in PySCF, in a triple-zeta basis with diffuse functions (quadruple zeta for CCSD(T)), on ωB97X-D3(BJ) structures, with a shared spin–orbit shift and, unless the value is vertical, zero-point energy. A member may never have been made. Each ion has the lowest form that any start reached. Other isomers weren't searched for, and may lie lower. Thresholds of attachment aren't checked against measurements."], "members": [{"member": "e⁻ + MoMe(CO)2 → Mo(CO)2 + CH3⁻", "note": "The singlet of Mo(CO)2 lies too close to its triplet to be sure of its spin.", "ωB97M-V": 2.53, "PBE0-D3(BJ)": 2.6, "r²SCAN-D4": 2.6, "B2GP-PLYP-D3(BJ)": 2.61, "CCSD(T)": 2.52}, {"member": "e⁻ + MnMe(CO)2 → Mn(CO)2 + CH3⁻", "note": "CCSD(T) is unsure, since its triples move it by 0.61 eV for this value. In the reference determinant of B2GP-PLYP-D3(BJ), MnMe(CO)2 is a mixture of spins (⟨S²⟩ is 6.60, against 6.00 for a pure quintet), which makes B2GP-PLYP-D3(BJ) less sure. Its own record has more doubts.", "ωB97M-V": 2.4, "PBE0-D3(BJ)": 2.12, "r²SCAN-D4": 1.69, "B2GP-PLYP-D3(BJ)": 1.82, "CCSD(T)": 2.18}, {"member": "e⁻ + RuMe(CO)2 → Ru(CO)2 + CH3⁻", "ωB97M-V": 2.25, "PBE0-D3(BJ)": 2.31, "r²SCAN-D4": 2.27, "B2GP-PLYP-D3(BJ)": 2.02, "CCSD(T)": 2.03}, {"member": "e⁻ + CoMe(CO)2 → Co(CO)2 + CH3⁻", "note": "The double hybrid lies 0.93 eV outside the other functionals' range for this value. Either side may be wrong, as where one determinant describes a species badly. In the reference determinant of B2GP-PLYP-D3(BJ), Co(CO)2 is a mixture of spins (⟨S²⟩ is 0.92, against 0.75 for a pure doublet), which makes B2GP-PLYP-D3(BJ) less sure.", "ωB97M-V": 1.91, "PBE0-D3(BJ)": 2.0, "r²SCAN-D4": 1.91, "B2GP-PLYP-D3(BJ)": 0.98, "CCSD(T)": 1.69}, {"member": "e⁻ + RhMe(CO)2 → Rh(CO)2 + CH3⁻", "ωB97M-V": 2.23, "PBE0-D3(BJ)": 2.29, "r²SCAN-D4": 2.32, "B2GP-PLYP-D3(BJ)": 2.33, "CCSD(T)": 2.3}, {"member": "e⁻ + IrMe(CO)2 → Ir(CO)2 + CH3⁻", "ωB97M-V": 2.19, "PBE0-D3(BJ)": 2.46, "r²SCAN-D4": 2.5, "B2GP-PLYP-D3(BJ)": 2.44, "CCSD(T)": 2.31}], "agreement": {"margin": 0.05, "all methods": {"on_each_member's_sign": {"agree": 6, "disagree": 0}, "on_each_pair's_order": {"agree": 8, "disagree": 5, "too_close_to_tell": 2}}, "PBE0-D3(BJ) against ωB97M-V": {"on_each_member's_sign": {"agree": 6, "disagree": 0}, "on_each_pair's_order": {"agree": 9, "disagree": 4, "too_close_to_tell": 2}, "mean_difference": 0.045, "mean_absolute_difference_as_percent_of_the_mean_size": 6.1, "mean_absolute_difference_in_changes_between_members_as_percent_of_their_mean_size": 76.0}, "r²SCAN-D4 against ωB97M-V": {"on_each_member's_sign": {"agree": 6, "disagree": 0}, "on_each_pair's_order": {"agree": 8, "disagree": 5, "too_close_to_tell": 2}, "mean_difference": -0.0367, "mean_absolute_difference_as_percent_of_the_mean_size": 8.9, "mean_absolute_difference_in_changes_between_members_as_percent_of_their_mean_size": 144.5}, "B2GP-PLYP-D3(BJ) against ωB97M-V": {"on_each_member's_sign": {"agree": 6, "disagree": 0}, "on_each_pair's_order": {"agree": 9, "disagree": 4, "too_close_to_tell": 2}, "mean_difference": -0.218, "mean_absolute_difference_as_percent_of_the_mean_size": 16.1, "mean_absolute_difference_in_changes_between_members_as_percent_of_their_mean_size": 220.0}, "CCSD(T) against ωB97M-V": {"on_each_member's_sign": {"agree": 6, "disagree": 0}, "on_each_pair's_order": {"agree": 10, "disagree": 3, "too_close_to_tell": 2}, "mean_difference": -0.08, "mean_absolute_difference_as_percent_of_the_mean_size": 6.4, "mean_absolute_difference_in_changes_between_members_as_percent_of_their_mean_size": 74.1}}}, {"quantity": "the threshold at 0 K of dissociative ionisation, in eV", "methods_and_checks": ["A threshold is the least energy that an electron has to bring for the parts at rest, with no barrier or resonance calculated, and a negative one means that the step gives out energy. Single points in PySCF, in a triple-zeta basis with diffuse functions (quadruple zeta for CCSD(T)), on ωB97X-D3(BJ) structures, with a shared spin–orbit shift and, unless the value is vertical, zero-point energy. A member may never have been made. Each ion has the lowest form that any start reached. Other isomers weren't searched for, and may lie lower. The check that follows covers only the members that are marked as within it. On 16 measured thresholds of dissociative ionisation (of halomethanes, three hydrides and three carbonyls), ωB97M-V is off by a mean of 0.25 eV (2.1%), which passes the limit of 3% that was set beforehand, as do its trends."], "members": [{"member": "e⁻ + MoMe(CO)2 → Mo(CO)2⁺ + CH3 + 2 e⁻", "note": "CCSD(T) is unsure, since its triples move it by 0.98 eV for this value.", "ωB97M-V": 9.2, "PBE0-D3(BJ)": 9.6, "r²SCAN-D4": 9.79, "B2GP-PLYP-D3(BJ)": 9.69, "CCSD(T)": 9.38}, {"member": "e⁻ + MnMe(CO)2 → Mn(CO)2⁺ + CH3 + 2 e⁻", "note": "In the reference determinant of B2GP-PLYP-D3(BJ), MnMe(CO)2 is a mixture of spins (⟨S²⟩ is 6.60, against 6.00 for a pure quintet), which makes B2GP-PLYP-D3(BJ) less sure.", "ωB97M-V": 8.61, "PBE0-D3(BJ)": 8.7, "r²SCAN-D4": 8.77, "B2GP-PLYP-D3(BJ)": 8.28, "CCSD(T)": 8.76}, {"member": "e⁻ + RuMe(CO)2 → Ru(CO)2⁺ + CH3 + 2 e⁻", "ωB97M-V": 9.51, "PBE0-D3(BJ)": 9.68, "r²SCAN-D4": 9.74, "B2GP-PLYP-D3(BJ)": 9.79, "CCSD(T)": 9.71}, {"member": "e⁻ + CoMe(CO)2 → Co(CO)2⁺ + CH3 + 2 e⁻", "ωB97M-V": 8.61, "PBE0-D3(BJ)": 8.78, "r²SCAN-D4": 9.12, "B2GP-PLYP-D3(BJ)": 8.68, "CCSD(T)": 8.9}, {"member": "e⁻ + RhMe(CO)2 → Rh(CO)2⁺ + CH3 + 2 e⁻", "note": "The methods disagree on the spin of Rh(CO)2⁺: the triplet is lower in ωB97M-V, by up to 0.08 eV. The relaxed Rh(CO)2⁺ is taken as the singlet in every method.", "ωB97M-V": 9.94, "PBE0-D3(BJ)": 10.07, "r²SCAN-D4": 10.2, "B2GP-PLYP-D3(BJ)": 10.26, "CCSD(T)": 10.14}, {"member": "e⁻ + IrMe(CO)2 → Ir(CO)2⁺ + CH3 + 2 e⁻", "note": "The triplet of Ir(CO)2⁺ lies too close to its singlet to be sure of its spin.", "ωB97M-V": 10.73, "PBE0-D3(BJ)": 10.84, "r²SCAN-D4": 10.88, "B2GP-PLYP-D3(BJ)": 10.91, "CCSD(T)": 10.8}], "agreement": {"margin": 0.05, "all methods": {"on_each_member's_sign": {"agree": 6, "disagree": 0}, "on_each_pair's_order": {"agree": 13, "disagree": 0, "too_close_to_tell": 2}}, "PBE0-D3(BJ) against ωB97M-V": {"on_each_member's_sign": {"agree": 6, "disagree": 0}, "on_each_pair's_order": {"agree": 14, "disagree": 0, "too_close_to_tell": 1}, "mean_difference": 0.178, "mean_absolute_difference_as_percent_of_the_mean_size": 1.9, "mean_absolute_difference_in_changes_between_members_as_percent_of_their_mean_size": 11.9}, "r²SCAN-D4 against ωB97M-V": {"on_each_member's_sign": {"agree": 6, "disagree": 0}, "on_each_pair's_order": {"agree": 13, "disagree": 0, "too_close_to_tell": 2}, "mean_difference": 0.317, "mean_absolute_difference_as_percent_of_the_mean_size": 3.4, "mean_absolute_difference_in_changes_between_members_as_percent_of_their_mean_size": 22.0}, "B2GP-PLYP-D3(BJ) against ωB97M-V": {"on_each_member's_sign": {"agree": 6, "disagree": 0}, "on_each_pair's_order": {"agree": 14, "disagree": 0, "too_close_to_tell": 1}, "mean_difference": 0.168, "mean_absolute_difference_as_percent_of_the_mean_size": 3.0, "mean_absolute_difference_in_changes_between_members_as_percent_of_their_mean_size": 33.2}, "CCSD(T) against ωB97M-V": {"on_each_member's_sign": {"agree": 6, "disagree": 0}, "on_each_pair's_order": {"agree": 14, "disagree": 0, "too_close_to_tell": 1}, "mean_difference": 0.182, "mean_absolute_difference_as_percent_of_the_mean_size": 1.9, "mean_absolute_difference_in_changes_between_members_as_percent_of_their_mean_size": 8.5}}}, {"quantity": "the threshold at 0 K of dissociative attachment, with the electron on what remains, in eV", "methods_and_checks": ["A threshold is the least energy that an electron has to bring for the parts at rest, with no barrier or resonance calculated, and a negative one means that the step gives out energy. Single points in PySCF, in a triple-zeta basis with diffuse functions (quadruple zeta for CCSD(T)), on ωB97X-D3(BJ) structures, with a shared spin–orbit shift and, unless the value is vertical, zero-point energy. A member may never have been made. Each ion has the lowest form that any start reached. Other isomers weren't searched for, and may lie lower. Thresholds of attachment aren't checked against measurements."], "members": [{"member": "e⁻ + MoMe(CO)2 → Mo(CO)2⁻ + CH3", "note": "ωB97M-V is 0.38 eV from CCSD(T) for this value, so the main value is unsure.", "ωB97M-V": 1.49, "PBE0-D3(BJ)": 1.25, "r²SCAN-D4": 1.08, "B2GP-PLYP-D3(BJ)": 1.22, "CCSD(T)": 1.11}, {"member": "e⁻ + MnMe(CO)2 → Mn(CO)2⁻ + CH3", "note": "The methods disagree on the spin of Mn(CO)2⁻: the quintet is lower in ωB97M-V, by up to 0.03 eV. The relaxed Mn(CO)2⁻ is taken as the triplet in every method. In the reference determinant of B2GP-PLYP-D3(BJ), MnMe(CO)2 is a mixture of spins (⟨S²⟩ is 6.60, against 6.00 for a pure quintet), which makes B2GP-PLYP-D3(BJ) less sure. Its own record has more doubts.", "ωB97M-V": 1.74, "PBE0-D3(BJ)": 1.33, "r²SCAN-D4": 0.88, "B2GP-PLYP-D3(BJ)": 1.5, "CCSD(T)": 1.61}, {"member": "e⁻ + RuMe(CO)2 → Ru(CO)2⁻ + CH3", "note": "ωB97M-V is 0.36 eV from CCSD(T) for this value, so the main value is unsure.", "ωB97M-V": 1.12, "PBE0-D3(BJ)": 0.86, "r²SCAN-D4": 0.64, "B2GP-PLYP-D3(BJ)": 0.59, "CCSD(T)": 0.76}, {"member": "e⁻ + CoMe(CO)2 → Co(CO)2⁻ + CH3", "note": "The methods disagree on the spin of Co(CO)2⁻: the triplet is lower in B2GP-PLYP-D3(BJ), by up to 0.11 eV. The relaxed Co(CO)2⁻ is taken as the singlet in every method. In ωB97M-V, Co(CO)2⁻ is a mixture of spins (⟨S²⟩ is 1.20, against 0.00 for a pure singlet), and no energy is corrected for that.", "ωB97M-V": 1.27, "PBE0-D3(BJ)": 1.05, "r²SCAN-D4": 0.75, "B2GP-PLYP-D3(BJ)": 1.39, "CCSD(T)": 1.12}, {"member": "e⁻ + RhMe(CO)2 → Rh(CO)2⁻ + CH3", "ωB97M-V": 0.46, "PBE0-D3(BJ)": 0.2, "r²SCAN-D4": -0.03, "B2GP-PLYP-D3(BJ)": -0.25, "CCSD(T)": 0.13}, {"member": "e⁻ + IrMe(CO)2 → Ir(CO)2⁻ + CH3", "note": "ωB97M-V is 0.41 eV from CCSD(T) for this value, so the main value is unsure.", "ωB97M-V": 0.62, "PBE0-D3(BJ)": 0.35, "r²SCAN-D4": 0.12, "B2GP-PLYP-D3(BJ)": 0.02, "CCSD(T)": 0.21}], "agreement": {"margin": 0.05, "all methods": {"on_each_member's_sign": {"agree": 4, "disagree": 1, "too_close_to_tell": 1}, "on_each_pair's_order": {"agree": 13, "disagree": 2}}, "PBE0-D3(BJ) against ωB97M-V": {"on_each_member's_sign": {"agree": 6, "disagree": 0}, "on_each_pair's_order": {"agree": 15, "disagree": 0}, "mean_difference": -0.277, "mean_absolute_difference_as_percent_of_the_mean_size": 24.8, "mean_absolute_difference_in_changes_between_members_as_percent_of_their_mean_size": 11.4}, "r²SCAN-D4 against ωB97M-V": {"on_each_member's_sign": {"agree": 5, "disagree": 0, "too_close_to_tell": 1}, "on_each_pair's_order": {"agree": 14, "disagree": 1}, "mean_difference": -0.543, "mean_absolute_difference_as_percent_of_the_mean_size": 48.7, "mean_absolute_difference_in_changes_between_members_as_percent_of_their_mean_size": 26.0}, "B2GP-PLYP-D3(BJ) against ωB97M-V": {"on_each_member's_sign": {"agree": 4, "disagree": 1, "too_close_to_tell": 1}, "on_each_pair's_order": {"agree": 14, "disagree": 1}, "mean_difference": -0.372, "mean_absolute_difference_as_percent_of_the_mean_size": 36.9, "mean_absolute_difference_in_changes_between_members_as_percent_of_their_mean_size": 59.9}, "CCSD(T) against ωB97M-V": {"on_each_member's_sign": {"agree": 6, "disagree": 0}, "on_each_pair's_order": {"agree": 14, "disagree": 0, "too_close_to_tell": 1}, "mean_difference": -0.293, "mean_absolute_difference_as_percent_of_the_mean_size": 26.3, "mean_absolute_difference_in_changes_between_members_as_percent_of_their_mean_size": 23.1}}}]}